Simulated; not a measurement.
{"formula": "LiZr(CO3)(PO4)", "space_group": "P2_1", "property": "spin–orbit splittings at the band edges", "method": {"name": "r²SCAN with spin–orbit coupling", "program": "dft", "known_error": "In our tests on 11 semiconductors with no atom heavier than tellurium, r²SCAN's split-off energies were typically 5% under the measured ones (in Carrier and Wei, arXiv:cond-mat/0403409), while its gaps are usually too narrow, and its spin splittings have had only one test against measurement (Sakano et al., arXiv:1205.3005)."}, "notes": ["The bands, and so the gap, were made self-consistent with spin–orbit coupling, with no atom moved.", "Coordinates of k are in the reciprocal axes of the conventional cell.", "The remaining notes are on the crystal's structure and ground state.", "The gap in r²SCAN is typically 20 to 30% too narrow, by our tests."], "structure": {"cell": {"a": 5.96, "b": 6.486, "c": 8.581, "beta": 93.92}, "sites": [["Li", "2a", 0.2337, 0, 0.1426], ["Zr", "2a", 0.2973, 0.5543, 0.6652], ["C", "2a", 0.2541, 0.6351, 0.9558], ["P", "2a", 0.2366, 0.0538, 0.5254], ["O", "2a", 0.017, 0.553, 0.5125], ["O", "2a", 0.0846, 0.5848, 0.8528], ["O", "2a", 0.2292, 0.7166, 0.0817], ["O", "2a", 0.3081, 0.2442, 0.622], ["O", "2a", 0.311, 0.8633, 0.6199], ["O", "2a", 0.3544, 0.0534, 0.3706], ["O", "2a", 0.4479, 0.5929, 0.8978]], "relaxed_in": "r²SCAN", "starting_structure": "a calculated one from the Alexandria database"}, "values": {"r²SCAN_gap_without_the_coupling_eV": 5.01, "r²SCAN_gap_with_the_coupling_eV": 5.0, "valence_top_at": "zone-boundary point k = (0, 0, 0.5)", "conduction_bottom_at": "near k = (0.5, 0.33, 0)", "valence_spin_splitting_meV": 0, "valence_spin_splitting_coefficient_α_eV_Å": "under 0.05", "conduction_spin_splitting_meV": 17}, "ground_state": {"method": "r²SCAN", "program": "dft", "energy_above_hull_meV_per_atom": 57, "magnetic_order": "none"}, "notes_on_the_results": {"notes": ["Without the coupling, the valence edge at the zone-boundary point k = (0, 0, 0.5) has three levels within 298 meV. With it, the second pair of levels there lies 172 meV lower than the first, and the third 299 meV lower. The closest fit to one threefold level has a split-off energy of 7.4 meV. That doesn't count as a value, since unrelated levels can fit so small an energy by chance.", "Without the coupling, the conduction edge isn't a threefold level that lies clear of the other bands, so it gets no split-off energy.", "Spins at the valence edge: the band's two branches lie within 1 meV of each other. Near the zone-boundary point k = (0, 0, 0.5) they have no splitting that is linear in k, or one with a coefficient under 0.05 eV Å.", "Spins at the conduction edge: the band's two branches lie 17 meV apart. The edge lies 0.161 Å⁻¹ from the zone-boundary point k = (0.5, 0.5, 0), where time reversal makes them meet, and 28 meV lower than the band there. That is more than the splitting, so the edge has been moved by something else, and no linear coefficient describes it. Close to that point the band's branches part by 2αk, with α of 0.38 eV Å along [0 1 0] and next to nothing across it, which doesn't count as the edge's."]}, "run_times": {"this_property": ["r²SCAN+SOC single point with band energies (22 atoms, 36 k-points, with a search for the band edges over many further k-points): 2.2 min on 16 vCPUs (Intel Xeon)."]}}